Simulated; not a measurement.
{"material": "amorphous Zr₆₄Al₁₇Hf₁₄La₅ oxynitride with 38% N", "nominal_atomic_percent": {"Al": 6.57, "Hf": 5.41, "La": 1.93, "N": 23.32, "O": 38.05, "Zr": 24.73}, "how_its_cells_were_made": "The learned potential PET-MAD-S 1.6 cooled 6 melts of about 100 atoms (starting temperature 3700 to 4500 K) at 81 to 280 K/ps, with its pressure corrected to DFT's, to 45% of their starting temperature, and then to 300 K in a few ps. VASP, in r²SCAN+rVV10 without spin, then relaxed each glass's atoms and volume at 0 K. Springs kept the hot anions from pairing. So fast a quench leaves more disorder than a real glass has, and the composition may really crystallise or unmix.", "cells": 6, "density": {"method": "The volume that VASP's r²SCAN+rVV10 gave after the learned potential's quench.", "known_error": "It was 4% from the measured density (root mean square) in 45 oxide glasses and dense films.", "g_per_cm3": 5.81}, "thermal_conductivity": {"method": "Calculated by the harmonic theory of Allen and Feldman, in r²SCAN+rVV10 without spin, by our plane-wave PAW DFT code. That relaxed each cell's atoms again at its volume, to 0.003 eV/Å, and found its force constants by perturbation theory, at 500 eV and Γ. They were interpolated to 4×4×4 wavevectors, with the long-ranged forces of the Born charges. A mode's diffusivity sums its couplings to the others by the heat flux, and we gave that sum's delta function a Gaussian's standard deviation of 1.1 to 1.2 meV, which is four spacings of the lower half of the modes. The modes have Bose–Einstein statistics, and the structure is frozen at every temperature. Anharmonicity, the long free paths of sound waves, any electrons' heat and a film's interfaces are left out.", "known_error": "It usually reads low, and it failed its check on films. For about 55 bulk oxide glasses at room temperature, it gave a median 0.8 of the measured value, and 0.65 to 1.1 for eight in ten. About a quarter of those were measured as diffusivities, which we multiplied by our own heat capacities. For 19 oxide and nitride films the median was 0.8 too, but that range was 0.5 to 1.6, and it predicted the changes between one laboratory's films no better than assuming none. In–Zn and In–Ga–Zn oxides read 0.45 to 0.75, and no oxide of Hf or Zr could be checked. Other temperatures are nearly unchecked, and the cold values can be much lower still, as Si₃N₄'s was at 100 K.", "numerical_tests": "In tests on three to fourteen oxide cells each, other k-points, a higher cutoff or HSE06 moved the value at 300 K by under 2%. Twice the atoms moved Al₂O₃'s by 2%, and SiO₂'s by −1 ± 8%. VASP's force constants, with our own sum, agreed within 3% in two cells.", "cautions": ["Some of these results are doubtful; see the notes after them."], "at_300_k_w_per_m_k": 0.894, "its_standard_error_over_the_cells": 0.02, "by_cell_at_300_k_w_per_m_k": {"1": 0.877, "2": 0.884, "3": 0.851, "4": 0.862, "5": 0.986, "6": 0.901}, "thermal_diffusivity_at_300_k_mm2_per_s": 0.38, "by_temperature_w_per_m_k": {"100 K": 0.429, "150 K": 0.604, "200 K": 0.734, "250 K": 0.827, "300 K": 0.894, "400 K": 0.977, "500 K": 1.02, "600 K": 1.05}, "notes_on_the_results": {"cautions": ["In cell 5, some interpolated modes away from Γ are imaginary, and are left out."]}}, "minimum_thermal_conductivity": {"method": "Cahill and Pohl's formula, for comparison, with the speeds of sound from Voigt's averages of VASP's r²SCAN+rVV10 elastic constants. For those a learned potential proposed how the ions follow a strain.", "known_error": "For about 75 oxides and nitrides, the value at 300 K was a median 1.0 times the measured one, and 0.7 to 1.6 for eight in ten. Such cells' Young's moduli average about a fifth under the measured ones, so the speeds are probably a tenth low.", "longitudinal_and_transverse_speeds_km_per_s": [5.72, 3.05], "at_300_k_w_per_m_k": 1.0, "at_high_temperature_w_per_m_k": 1.2}, "thermodynamics": {"method": "Our harmonic sums over the same r²SCAN+rVV10 modes of our DFT code, at constant volume.", "known_error": "They weren't checked against measurements. They leave out anharmonicity, expansion, the glass transition and the configurational entropy.", "heat_capacity_j_per_g_k": {"100 K": 0.157, "150 K": 0.244, "200 K": 0.313, "250 K": 0.366, "300 K": 0.404, "400 K": 0.453, "500 K": 0.481, "600 K": 0.498}, "vibrational_entropy_at_300_k_j_per_k_and_mole_of_atoms": 18.7, "zero_point_energy_mev_per_atom": 70.7}, "vibrations": {"method": "Our sums over the same harmonic r²SCAN+rVV10 modes and Allen–Feldman diffusivities of our DFT code, with the cells pooled. A participation ratio is 1 where all atoms share a mode's energy equally.", "known_error": "They weren't checked against measurements. In four cells of various glasses, VASP's wavenumbers agreed within about 5 cm⁻¹ (root mean square). So small a cell describes the lowest band poorly, and overstates a localised mode's participation ratio.", "columns": ["per cent of the modes", "their mean diffusivity in mm²/s", "per cent of the conductivity at 300 K", "their mean participation ratio at Γ", "per cent of the infrared intensity at Γ, by the Born charges of every cell"], "by_wavenumber_per_cm": {"0 to 50": [1.2, 1.178, 4.8, 0.15, 0.1], "50 to 100": [6.2, 0.582, 12.5, 0.23, 0.8], "100 to 150": [8.9, 0.473, 14.5, 0.28, 1.7], "150 to 200": [8.9, 0.429, 12.7, 0.33, 3.0], "200 to 250": [8.3, 0.373, 10.0, 0.38, 4.9], "250 to 300": [8.0, 0.343, 8.4, 0.4, 8.9], "300 to 350": [7.4, 0.306, 6.6, 0.4, 11.9], "350 to 400": [7.4, 0.32, 6.4, 0.36, 12.3], "400 to 450": [7.2, 0.319, 5.8, 0.36, 13.1], "450 to 500": [7.1, 0.306, 5.0, 0.33, 12.9], "500 to 550": [6.3, 0.295, 4.0, 0.32, 8.9], "550 to 600": [5.4, 0.275, 2.9, 0.29, 7.3], "600 to 650": [4.1, 0.256, 1.8, 0.26, 4.6], "650 to 700": [4.0, 0.285, 1.8, 0.26, 3.0], "700 to 750": [3.7, 0.281, 1.5, 0.24, 2.3], "750 to 800": [3.3, 0.233, 1.0, 0.17, 2.0], "800 to 850": [1.9, 0.149, 0.3, 0.1, 1.5], "850 to 900": [0.6, 0.076, 0.0, 0.04, 0.5], "900 to 950": [0.2, 0.058, 0.0, 0.03, 0.4]}}, "dielectric_response": {"method": "Perturbation theory in r²SCAN+rVV10 by our DFT code, on a shifted 2×2×2 mesh, with the ions' part from the harmonic modes at Γ. One soft mode can dominate that part in a cell, so these are medians over every cell.", "known_error": "These weren't themselves checked against measurements. In 356 oxide cells both constants were a median 2% above those of a method in VASP, whose static constant erred by about 25% against measured oxides. That one was 1.6 to 1.8 times too high for five of nine films with much La or Zr, and only 0.4 to 0.6 of the four highest measured constants, those of Nb₂O₅, SrTa₂O₆, LaLuO₃ and a bismuth borate.", "electronic_dielectric_constant": 5.44, "static_dielectric_constant": 23.5, "mean_born_charges_e": {"Al": 2.89, "Hf": 4.8, "La": 4.35, "N": -3.2, "O": -2.65, "Zr": 4.94}}, "notes_on_the_results": {"remarks": ["1 of the 6 melts showed Bragg peaks at first, and ended amorphous only when cooled again, faster."]}, "run_times": ["r²SCAN+rVV10 relaxation, perturbation theory with a field and Allen–Feldman sums in our DFT code, 6 runs (98 to 104 atoms): 564 to 680 s each on 16 vCPUs (AMD EPYC)."]}